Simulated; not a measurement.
{"formula": "Ga4SnS7", "space_group": "Pc", "property": "lattice thermal conductivity", "of": {"temperature_K": 600}, "method": {"name": "the phonons' Boltzmann equation with three-phonon, four-phonon and isotope scattering, and wave-like tunnelling between branches, on forces from r²SCAN", "program": "The DFT code, phono3py 4.13 and FourPhonon 1.3, with our own scripts for the force constants", "known_error": "In our tests near 300 K, some in PBEsol, crystals that were too anharmonic for this method or had imaginary modes came out at 0.3 to 4 times the measured value."}, "notes": ["An element's sites are numbered in the order in which the structure lists them.", "Wavevectors q are in the reciprocal axes of the conventional cell.", "The values leave out spin–orbit coupling.", "The remaining notes are on the crystal's structure and ground state.", "The gap in r²SCAN is typically 20 to 30% too narrow, by our tests."], "caution": "Some of these results are doubtful; see the notes after them.", "structure": {"cell": {"a": 7.31, "b": 6.42, "c": 12.515, "beta": 106.36}, "sites": [["Ga", "2a", 0, 0.0605, 0], ["Ga", "2a", 0.2491, 0.4251, 0.508], ["Ga", "2a", 0.3703, 0.2469, 0.2424], ["Ga", "2a", 0.5044, 0.0726, 0.0022], ["Sn", "2a", 0.8489, 0.3677, 0.1984], ["S", "2a", 0.0916, 0.0642, 0.1915], ["S", "2a", 0.2163, 0.2435, 0.9294], ["S", "2a", 0.3629, 0.4198, 0.6924], ["S", "2a", 0.4771, 0.2628, 0.4367], ["S", "2a", 0.6029, 0.0608, 0.1935], ["S", "2a", 0.7325, 0.2586, 0.9565], ["S", "2a", 0.9626, 0.2702, 0.4358]], "relaxed_in": "r²SCAN", "starting_structure": "a measured one from the Crystallography Open Database"}, "values": {"conductivity_W_per_m_K": null}, "ground_state": {"method": "r²SCAN", "program": "dft", "energy_above_hull_meV_per_atom": 0, "magnetic_order": "none"}, "notes_on_the_results": {"notes": ["The conductivity isn't settled, since at 600 K the calculated widths of its phonons are on average 8.1% of their frequencies, and we trust this perturbation theory only up to 8%. Without four-phonon scattering, whose calculated rates are unsure once they are so high, the mean width would be 3.8%. The fitted force constants give no imaginary phonon.", "The solution itself came to 0.63 W/(m K), as a mean over directions. That and the figures below may be far off, and count as no values. In our tests, crystals that were too anharmonic mostly came out at 0.4 to 0.9 times their measured conductivities, but CuI at 4 times. The force constants were fitted to the forces in 142 randomly displaced supercells, with Born charges found by perturbation theory with r²SCAN.", "By direction, the solution came to 0.71 W/(m K) along a, 0.57 along b and 0.64 along c, and its principal values are 0.57, 0.62 and 0.71. The lowest lies along b.", "The heat capacity is 1.71 MJ/(m³ K). In displacements as large as classical thermal motion's, the cubic forces are 25% of the harmonic ones. The strongest bonds set that figure, which says little of a loosely held atom. Over all the modes, most of which carry little heat, the phonons' widths are on average 8.1% of their frequencies, and would be 3.8% without four-phonon scattering. Four-phonon collisions make 33% of the scattering of those that carry the heat.", "Half of the heat is carried by phonons below 29 cm⁻¹, and nine tenths below 132, in a spectrum that reaches 407 and whose widest gap runs from 189 to 221. Half is carried by free paths of over 17 nm, in modes that hold 0.23% of the heat capacity. Half is carried by phonons that are faster than 2.1 km/s, and half by those that live longer than 8.5 ps. These medians follow whichever modes still carry the heat, so more scattering can raise them.", "By frequency, in steps of 25 cm⁻¹ from zero, the shares of the heat are 38, 37, 7, 4, 4, 2, 1, 1, 0 and 3%, with 5% above 250. By branch, counted from the lowest at each wavevector, the first 6 carry 20, 25, 28, 2, 2 and 1%, and the other 66 together 23%.", "These are the 8 modes with the largest shares of the heat on this mesh of 245 wavevectors, each with its number of equivalent wavevectors, its frequency, speed and lifetime, and their joint share: branch 3 at q = (0, 1/7, 0), ×2, 29 cm⁻¹, 3.5 km/s, 22 ps, 9.1%; branch 2 at q = (0, 0, 1/5), ×2, 13 cm⁻¹, 2.1 km/s, 57 ps, 5.7%; branch 3 at q = (0, 0, 1/5), ×2, 24 cm⁻¹, 3.9 km/s, 16 ps, 5.1%; branch 3 at q = (1/7, 0, −1/5), ×2, 32 cm⁻¹, 3.9 km/s, 12 ps, 4.9%; branch 2 at q = (0, 1/7, 0), ×2, 17 cm⁻¹, 2.2 km/s, 29 ps, 4.5%; branch 1 at q = (0, 0, 1/5), ×2, 10 cm⁻¹, 1.8 km/s, 42 ps, 2.9%; branch 2 at q = (1/7, 0, −1/5), ×2, 19 cm⁻¹, 2.8 km/s, 12 ps, 2.5%; branch 2 at q = (0, 1/7, 1/5), ×4, 23 cm⁻¹, 2.3 km/s, 9.1 ps, 2.4%. The modes nearest Γ also stand for the longer waves that the mesh misses, so their shares, and those of the lowest frequencies, depend on the mesh. The four-phonon rates are sampled at random, so the lifetime and share of a mode that is scattered mostly that way can be far off.", "It would be 45% higher without four-phonon scattering, the same with one isotope of each element, and the same by relaxation times, which treat every collision as resisting the flow. Tunnelling between modes gives 37% of it, or 0.24 W/(m K), which is left out of the shares of the heat above. Our own correction for the longest sound waves, which phono3py's mesh samples poorly, gives 14% of the conductivity. In grains of 100 nm, whose walls scatter every phonon, it is 0.54 W/(m K), or 86% as much. That includes 0.24 W/(m K) of tunnelling, which was calculated again with the walls' scattering added to the modes' widths. Of the heat in those grains, tunnelling aside, half is carried below 32 cm⁻¹ and nine tenths below 182, and the lowest three branches carry 65%. With tunnelling, the conductivity within such a grain is 0.65 W/(m K) along a, 0.46 along b and 0.52 along c. Tunnelling isn't calculated again for the mean values without four-phonon scattering and with one isotope of each element, but is held at 0.24 W/(m K).", "By the fitted force constants, the lowest optical mode at Γ is 38 cm⁻¹, moving the atoms mostly along a, with 40% of its kinetic energy on Ga (12% on Ga3 and 12% on Ga1), 30% on S and 30% on Sn; and the lowest mode of the waves that double the cell, at q = (0, 0, 1/2), is 24 cm⁻¹, moving the atoms mostly along a, with 43% of its kinetic energy on Ga (11% on Ga1 and 11% on Ga4), 34% on S and 23% on Sn. Under 40 cm⁻¹ the fit can be off by tens of cm⁻¹, and can hide a weak instability. A mode can be low because its atoms are heavy, so these shares needn't show which atom is held most loosely.", "At 600 K its phonons are strongly damped. Heat then also shifts their frequencies, which is left out, and can change the value by a third or more.", "A separate calculation of its harmonic spectrum, by frozen waves, found no imaginary mode at its own wavevectors."]}, "run_times": {"this_property": ["Drawing of randomly displaced supercells: 4 s on 4 vCPUs (AMD EPYC).", "r²SCAN single point, 146 runs: from 13 s (72 atoms, 6 k-points) to 43 s (120 atoms, 6 k-points) on 16 vCPUs, summing to 54 min.", "r²SCAN DFPT permittivity and Born charges with their ground state (24 atoms, 36 k-points, further k-points of its own for the field's response): 62 s on 16 vCPUs (AMD EPYC).", "phono3py and FourPhonon, phonon Boltzmann transport with three-phonon scattering and randomly sampled four-phonon processes, after a fit of force constants to given forces (24 atoms, 245 three-phonon q-points): 22 min on 16 vCPUs (AMD EPYC).", "Together these used 20 vCPU-hours."]}}